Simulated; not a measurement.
{"formula": "BiSe2", "space_group": "C2/m", "property": "lattice thermal conductivity", "of": {"temperature_K": 300}, "method": {"name": "the phonons' Boltzmann equation with three-phonon, four-phonon and isotope scattering, and wave-like tunnelling between branches, on forces from r²SCAN+rVV10", "program": "The DFT code, phono3py 4.13 and FourPhonon 1.3, with our own scripts for the force constants", "known_error": "In our test of r²SCAN+rVV10 near 300 K on 14 crystals of layers or chains, and none of molecules, it was typically a factor of 1.4 from the measured value, and mostly too high."}, "notes": ["The conductivity is a mean over directions, for the perfect lattice as it is at 0 K, whether or not that survives to this temperature.", "The force constants were fitted to the forces in 244 randomly displaced supercells, with Born charges found by perturbation theory with r²SCAN.", "Across weak bonds the value is the least sure: in three layered crystals, other random supercells moved it by 11 to 24%, and the ratio of the best direction to the worst by up to 37%.", "The strongest bonds set the cubic forces' share, which says little of a loosely held atom.", "The carriers' medians are weighted by the heat that each mode carries, and that of the free path needn't be the product of the other two. These medians follow whichever modes still carry the heat, so more scattering can raise them.", "The carriers' speed along a direction is only its part that way, and the figures that name no direction are of the mean.", "Branches are counted from the lowest at each wavevector.", "The phonons' mesh has 2,142 wavevectors, and a listed mode's share of the heat is that of all its equivalent wavevectors together. The modes nearest Γ also stand for the longer waves that the mesh misses, so their shares, and those of the lowest frequencies, depend on the mesh.", "Tunnelling between branches is in the conductivity, and is left out of the shares of the heat and of the medians.", "The grains' walls are taken to scatter every phonon. The values by axis within one grain have the bulk crystal's tunnelling.", "An element's sites are numbered in the order in which the structure lists them.", "Wavevectors q are in the reciprocal axes of the conventional cell.", "The vibrations are calculated without spin–orbit coupling, which can shift them with such heavy atoms.", "The remaining notes are on the crystal's structure and ground state.", "The ground state's two gaps alone don't show whether spin–orbit coupling has inverted the bands.", "Without spin–orbit coupling, the gap in r²SCAN+rVV10 of a compound of Pb, Bi or Po can be far wider than the real one, as it is in PbTe and Bi₂Te₃.", "With spin–orbit coupling a gap in r²SCAN+rVV10 is usually too narrow, unless the bands are inverted, so it needn't be nearer the real one than the gap without."], "caution": "The crystal's structure or ground state is in some doubt; see the notes after the results.", "values": {"conductivity_W_per_m_K": 2.0, "conductivity_by_axis_W_per_m_K": {"a": 1.2, "b": 3.1, "c": 1.3}, "principal_conductivities_W_per_m_K": [0.89, 1.9, 3.1], "isotopically_pure_conductivity_W_per_m_K": 2.0, "conductivity_in_100_nm_grains_W_per_m_K": 1.4, "conductivity_by_axis_within_one_100_nm_grain_W_per_m_K": {"a": 0.8, "b": 2.5, "c": 0.87}, "frequency_below_which_heat_is_carried_in_100_nm_grains_cm-1": {"50%": 34, "90%": 99}, "percent_of_heat_by_the_lowest_three_branches_in_100_nm_grains": 63, "lattice_thermal_diffusivity_mm2_per_s": 1.4, "isochoric_heat_capacity_MJ_per_m3_K": 1.37, "heat_carriers": {"median_free_path_nm": 22, "median_speed_km_per_s": 1.5, "median_lifetime_ps": 15, "percent_of_heat_capacity_that_carries_half_the_heat": 1.8}, "heat_carriers_along_the_best_direction": {"median_speed_km_per_s": 1.3, "median_lifetime_ps": 11, "percent_of_heat_capacity_that_carries_half_the_heat": 2.0}, "heat_carriers_along_the_worst_direction": {"median_speed_km_per_s": 1.0, "median_lifetime_ps": 21, "percent_of_heat_capacity_that_carries_half_the_heat": 0.49}, "frequency_below_which_heat_is_carried_cm-1": {"50%": 28, "90%": 88}, "percent_of_heat_by_frequency_cm-1": {"0 to 20": 34, "20 to 40": 34, "40 to 60": 16, "60 to 80": 4, "80 to 100": 4, "100 to 120": 3, "over 120": 4}, "percent_of_heat_by_branch": {"1": 20, "2": 26, "3": 26, "4": 7, "5": 7, "6": 2, "7 to 18": 12}, "modes_that_carry_the_most_heat": [{"branch": 3, "at": "q = (0, 0, 1/9)", "equivalent_wavevectors": 2, "frequency_cm-1": 14, "speed_km_per_s": 2.9, "lifetime_ps": 130, "percent_of_heat": 2.4}, {"branch": 3, "at": "q = (0, 1/17, 0)", "equivalent_wavevectors": 2, "frequency_cm-1": 15, "speed_km_per_s": 3.1, "lifetime_ps": 77, "percent_of_heat": 1.7}, {"branch": 2, "at": "q = (0, 0, 1/9)", "equivalent_wavevectors": 2, "frequency_cm-1": 7, "speed_km_per_s": 1.5, "lifetime_ps": 270, "percent_of_heat": 1.4}, {"branch": 2, "at": "q = (0, 1/17, 1/9)", "equivalent_wavevectors": 4, "frequency_cm-1": 11, "speed_km_per_s": 1.7, "lifetime_ps": 130, "percent_of_heat": 1.4}, {"branch": 3, "at": "q = (1/7, 1/17, 0)", "equivalent_wavevectors": 4, "frequency_cm-1": 17, "speed_km_per_s": 2.7, "lifetime_ps": 43, "percent_of_heat": 1.2}, {"branch": 3, "at": "q = (1/7, 1/17, −1/9)", "equivalent_wavevectors": 4, "frequency_cm-1": 16, "speed_km_per_s": 2.8, "lifetime_ps": 39, "percent_of_heat": 1.1}, {"branch": 3, "at": "q = (0, 1/17, 1/9)", "equivalent_wavevectors": 4, "frequency_cm-1": 19, "speed_km_per_s": 2.7, "lifetime_ps": 40, "percent_of_heat": 1.1}, {"branch": 3, "at": "q = (1/7, 0, 0)", "equivalent_wavevectors": 2, "frequency_cm-1": 13, "speed_km_per_s": 3.0, "lifetime_ps": 62, "percent_of_heat": 1.1}], "heat_capacity_weighted_anharmonic_linewidth_percent_of_frequency": 3.1, "cubic_forces_at_classical_thermal_displacements_percent_of_harmonic": 20, "four_phonon_percent_of_heat_carrying_phonons_scattering": 10, "tunnelling_percent_of_conductivity": 5}, "structure": {"cell": {"a": 11.213, "b": 4.103, "c": 8.035, "beta": 107.4}, "sites": [["Bi", "4i", 0.1013, 0, 0.3275], ["Se", "4i", 0.351, 0, 0.3911], ["Se", "4i", 0.3903, 0, 0.9299]], "relaxed_in": "r²SCAN+rVV10", "starting_structure": "a calculated one from the Alexandria database"}, "ground_state": {"method": "r²SCAN+rVV10", "program": "dft", "energy_above_hull_meV_per_atom": 37, "magnetic_order": "none"}, "notes_on_the_results": {"notes": ["The direction of the lowest principal value lies 33° from a.", "The conductivity would be 12% higher without four-phonon scattering, and 4% lower in the relaxation-time approximation.", "Our own correction for the longest sound waves, which phono3py's mesh samples poorly, gives 8% of the conductivity.", "Tunnelling isn't calculated again for the mean values without four-phonon scattering, with one isotope of each element and in grains, but is held at 0.10 W/(m K).", "By the fitted force constants, the lowest optical mode at Γ is 42 cm⁻¹, moving the atoms mostly along b, with 83% of its kinetic energy on Bi and 17% on Se (14% on Se2); and the lowest mode of the waves that double the cell, at q = (0, 0, 1/2), is 15 cm⁻¹, moving the atoms mostly along b, with 63% of its kinetic energy on Bi and 37% on Se (21% on Se1 and 16% on Se2). Under 40 cm⁻¹ the fit can be off by tens of cm⁻¹, and can hide a weak instability.", "A separate calculation of its harmonic spectrum, by frozen waves, found no imaginary mode at its own wavevectors.", "The remaining notes are on the crystal's structure and ground state.", "The crystal's relaxation moved far from the starting structure.", "The crystal's relaxation began in space group P-1 with 6 atoms in the primitive cell, and ended within 0.03 Å of the higher symmetry of space group C2/m.", "Another structure of this formula, one from the Materials Project in space group C2/m too but with its atoms arranged differently, lies 22 meV per atom below the crystal."]}, "run_times": {"this_property": ["Drawing of randomly displaced supercells: 1 s on 4 vCPUs (Intel Xeon).", "r²SCAN+rVV10 single point, 146 runs: from 13 s (18 atoms, 2×2×2 k-mesh) to 35 s (30 atoms, 6 k-points) on 4 vCPUs (AMD EPYC), summing to 56 min.", "r²SCAN+rVV10 single point, 102 runs: from 9 s (30 atoms, 2×2×2 k-mesh) to 30 s (30 atoms, 24 k-points) on 16 vCPUs (AMD EPYC), summing to 23 min.", "r²SCAN DFPT permittivity and Born charges with their ground state (6 atoms, 160 k-points, 972-point k-mesh for the density and further k-points of its own for the field's response): 92 s on 16 vCPUs (AMD EPYC).", "phono3py and FourPhonon, phonon Boltzmann transport with three-phonon scattering and randomly sampled four-phonon processes, after a fit of force constants to given forces (6 atoms, 2,142 three-phonon q-points): 6.2 min on 16 vCPUs (Intel Xeon).", "Together these used 12 vCPU-hours."]}}